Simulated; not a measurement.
{"formula": "SrAgScSe3", "space_group": "P2_1/m", "property": "infrared spectrum", "method": {"name": "r²SCAN, from the harmonic vibrations at Γ and the Born charges", "program": "dft", "known_error": "In our tests of r²SCAN on 200 measured infrared and Raman lines of 41 crystals, half of the frequencies were within 1.6% and nine in ten within 7%, soft ones worst, but no intensity was compared with a measurement."}, "notes": ["By symmetry, the optical modes are 12Ag + 6Bg, seen in Raman spectra alone; and 5Au + 10Bu, seen in infrared spectra alone.", "Only a few kinds of bond are examined in naming a mode's motion, so it may also stretch others.", "The lines are at their harmonic, transverse frequencies. Stability away from Γ wasn't calculated. Intensities are areas, averaged over directions and for a mole of the formula as it's written. A relative one has the largest as 100, and is null where symmetry forbids the line. Brackets give the direction of the field that is absorbed. Only the main shares of the kinetic energy are given.", "The remaining notes are on the crystal's structure and ground state.", "r²SCAN puts Cu's and Ag's filled d levels too high, so such a compound's gap is typically 0.6 to 1.1 eV too narrow, and can close."], "values": {"infrared_active_lines": 15, "strongest_line_cm-1": 164, "its_intensity_km_per_mol": 684, "total_intensity_km_per_mol": 1925, "highest_polar_longitudinal_frequency_cm-1": 270, "lines": [{"frequency_cm-1": 44, "symmetry": "Bu (⊥ b)", "relative_intensity": 0, "raman_active": false, "kinetic_energy": "Ag 43%, Se 33%, Sr 21%"}, {"frequency_cm-1": 53, "symmetry": "Ag", "relative_intensity": null, "raman_active": true, "kinetic_energy": "Ag 44%, Se 28%, Sr 21%"}, {"frequency_cm-1": 54, "symmetry": "Au (∥ b)", "relative_intensity": 0, "raman_active": false, "kinetic_energy": "Ag 56%, Se 34%"}, {"frequency_cm-1": 61, "symmetry": "Ag", "relative_intensity": null, "raman_active": true, "kinetic_energy": "Sr 41%, Se 33%, Ag 20%"}, {"frequency_cm-1": 70, "symmetry": "Bg", "relative_intensity": null, "raman_active": true, "kinetic_energy": "Sr 51%, Se 40%"}, {"frequency_cm-1": 77, "symmetry": "Bu (⊥ b)", "relative_intensity": 2, "raman_active": false, "kinetic_energy": "Ag 50%, Se 39%"}, {"frequency_cm-1": 88, "symmetry": "Bg", "relative_intensity": null, "raman_active": true, "kinetic_energy": "Se 53%, Ag 29%"}, {"frequency_cm-1": 90, "symmetry": "Ag", "relative_intensity": null, "raman_active": true, "kinetic_energy": "Sr 64%, Se 22%"}, {"frequency_cm-1": 95, "symmetry": "Bu (⊥ b)", "relative_intensity": 15, "raman_active": false, "kinetic_energy": "Sr 58%, Se 34%"}, {"frequency_cm-1": 104, "symmetry": "Au (∥ b)", "relative_intensity": 4, "raman_active": false, "kinetic_energy": "Sr 68%, Se 21%"}, {"frequency_cm-1": 107, "symmetry": "Bg", "relative_intensity": null, "raman_active": true, "kinetic_energy": "Se 45%, Sr 33%, Ag 18%"}, {"frequency_cm-1": 109, "symmetry": "Ag", "relative_intensity": null, "raman_active": true, "kinetic_energy": "Ag 71%, Se 26%"}, {"frequency_cm-1": 120, "symmetry": "Ag", "relative_intensity": null, "raman_active": true, "kinetic_energy": "Se 56%, Sr 31%"}, {"frequency_cm-1": 121, "symmetry": "Au (∥ b)", "relative_intensity": 9, "raman_active": false, "kinetic_energy": "Se 80%, Sc 17%", "motion": "stretches Sc–Se"}, {"frequency_cm-1": 123, "symmetry": "Bu (⊥ b)", "relative_intensity": 36, "raman_active": false, "kinetic_energy": "Se 44%, Sr 43%"}, {"frequency_cm-1": 129, "symmetry": "Ag", "relative_intensity": null, "raman_active": true, "kinetic_energy": "Se 75%, Ag 19%"}, {"frequency_cm-1": 129, "symmetry": "Bu (⊥ b)", "relative_intensity": 24, "raman_active": false, "kinetic_energy": "Se 64%, Sr 22%", "motion": "stretches Ag–Se"}, {"frequency_cm-1": 130, "symmetry": "Bg", "relative_intensity": null, "raman_active": true, "kinetic_energy": "Se 59%, Sc 31%", "motion": "stretches Sc–Se"}, {"frequency_cm-1": 134, "symmetry": "Au (∥ b)", "relative_intensity": 5, "raman_active": false, "kinetic_energy": "Se 78%, Ag 20%", "motion": "stretches Ag–Se"}, {"frequency_cm-1": 135, "symmetry": "Ag", "relative_intensity": null, "raman_active": true, "kinetic_energy": "Se 73%, Sr 24%"}, {"frequency_cm-1": 151, "symmetry": "Ag", "relative_intensity": null, "raman_active": true, "kinetic_energy": "Se 90%", "motion": "stretches Ag–Se"}, {"frequency_cm-1": 154, "symmetry": "Bu (⊥ b)", "relative_intensity": 5, "raman_active": false, "kinetic_energy": "Se 75%, Ag 21%", "motion": "stretches Ag–Se"}, {"frequency_cm-1": 160, "symmetry": "Bg", "relative_intensity": null, "raman_active": true, "kinetic_energy": "Se 49%, Ag 28%, Sc 23%", "motion": "stretches Ag–Se and Sc–Se"}, {"frequency_cm-1": 163, "symmetry": "Bu (⊥ b)", "relative_intensity": 9, "raman_active": false, "kinetic_energy": "Se 87%"}, {"frequency_cm-1": 164, "symmetry": "Au (∥ b)", "relative_intensity": 100, "raman_active": false, "kinetic_energy": "Sc 60%, Se 37%", "motion": "stretches Sc–Se"}, {"frequency_cm-1": 165, "symmetry": "Bg", "relative_intensity": null, "raman_active": true, "kinetic_energy": "Se 53%, Sc 23%, Ag 19%", "motion": "stretches Sc–Se"}, {"frequency_cm-1": 171, "symmetry": "Ag", "relative_intensity": null, "raman_active": true, "kinetic_energy": "Se 80%"}, {"frequency_cm-1": 176, "symmetry": "Bu (⊥ b)", "relative_intensity": 1, "raman_active": false, "kinetic_energy": "Se 77%, Ag 19%", "motion": "stretches Ag–Se"}, {"frequency_cm-1": 184, "symmetry": "Ag", "relative_intensity": null, "raman_active": true, "kinetic_energy": "Se 79%"}, {"frequency_cm-1": 208, "symmetry": "Bu (⊥ b)", "relative_intensity": 50, "raman_active": false, "kinetic_energy": "Sc 64%, Se 33%", "motion": "stretches Sc–Se"}, {"frequency_cm-1": 211, "symmetry": "Ag", "relative_intensity": null, "raman_active": true, "kinetic_energy": "Sc 61%, Se 30%", "motion": "stretches Sc–Se"}, {"frequency_cm-1": 245, "symmetry": "Ag", "relative_intensity": null, "raman_active": true, "kinetic_energy": "Sc 88%", "motion": "stretches Sc–Se"}, {"frequency_cm-1": 250, "symmetry": "Bu (⊥ b)", "relative_intensity": 20, "raman_active": false, "kinetic_energy": "Sc 81%", "motion": "stretches Sc–Se"}]}, "structure": {"cell": {"a": 8.125, "b": 4.069, "c": 9.232, "beta": 105.75}, "sites": [["Ag", "2e", 0.0919, 0.25, 0.089], ["Sr", "2e", 0.212, 0.25, 0.7521], ["Sc", "2e", 0.6774, 0.25, 0.6604], ["Se", "2e", 0.1021, 0.25, 0.3728], ["Se", "2e", 0.5551, 0.25, 0.3545], ["Se", "2e", 0.7231, 0.25, 0.9675]], "relaxed_in": "r²SCAN", "starting_structure": "a calculated one from the Alexandria database"}, "ground_state": {"method": "r²SCAN", "program": "dft", "energy_above_hull_meV_per_atom": 18, "magnetic_order": "none"}, "notes_on_the_results": {"notes": ["The Born charges, as means over directions and each element's atoms, are 0.70 for Ag, 2.88 for Sr, 3.65 for Sc and −2.41 for Se. A line's dipole needn't follow from the mean Born charges, since their principal values run from 2.09 to 4.61 for Sc and from −3.20 to −1.66 for Se."]}, "run_times": {"this_property": ["r²SCAN DFPT Γ-point phonons, permittivity and Born charges with their ground state (12 atoms, 80 k-points, further k-points of its own for the field's response): 2.4 min on 16 vCPUs (Intel Xeon)."]}}